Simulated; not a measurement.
{"formula": "Cs2NaCrH6", "space_group": "P-3m1", "property": "altermagnetism and spin splitting", "method": {"name": "r²SCAN", "program": "dft", "known_error": "Its classing of a given order agreed with a second analysis for all 137 antiferromagnets in our tests, so it is as sure as the calculated order and structure."}, "notes": ["These values belong to the calculated collinear order, which may well not be the real one, and another order would have others.", "The remaining notes are on the crystal's structure and ground state.", "r²SCAN can choose the wrong magnetic order, or give one to a crystal that really has none."], "caution": "The crystal's structure or ground state is in some doubt; see the notes after the results.", "structure": {"cell": {"a": 6.353, "c": 5.611}, "sites": [["Cs", "2d", "1/3", "2/3", 0.2923], ["Na", "1a", 0, 0, 0], ["Cr", "1b", 0, 0, 0.5], ["H", "6i", 0.1294, 0.8706, 0.6837]], "relaxed_in": "r²SCAN", "starting_structure": "a calculated one from the Alexandria database"}, "values": {"is_altermagnet": false, "largest_spin_moment_within_a_sphere_μB": 2.18}, "ground_state": {"method": "r²SCAN", "program": "dft", "energy_above_hull_meV_per_atom": 0, "magnetic_order": "antiferromagnetic"}, "notes_on_the_results": {"notes": ["In the calculated order, spins are opposed in all of the Cr–Cr pairs at 5.61 Å and in 2/3 at 6.35 Å. The real crystal's pattern can be another.", "It isn't an altermagnet, since a translation takes one spin's atoms to the other's, which makes the two spins' bands the same at every k-point. None of the orders that were searched is one.", "The remaining notes are on the crystal's structure and ground state.", "Without a U, the gap in r²SCAN of a compound with moments on an open d shell can be several times too narrow."]}}